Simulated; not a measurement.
{"formula": "Sr3Zn3Al", "space_group": "C2/m", "property": "Bader charges", "method": {"name": "r²SCAN, with Bader's analysis of the density", "program": "our DFT code", "known_error": "In our tests on over 100 crystals, our DFT code's and VASP's mean charges of an element differed by 0.01 e in the median, and by about 0.3 e at most, in perchlorates, where our DFT code's match a calculation with all the electrons."}, "notes": ["Sites are numbered by element in the order of the structure's list, and are given only where an element's atoms differ by 0.05 e or more.", "A Bader charge is not an oxidation state: in a salt it's usually smaller, and in an alloy it also counts how the atoms share the space.", "Our own script averages the atoms' charges, and gives any maximum of the density on a bond between two like atoms of a non-metal or metalloid to those atoms.", "Electrons between the atoms, as in an electride, count as an atom's unless the density has a maximum there."], "caution": "The crystal's structure or ground state is in some doubt; see the notes after the results.", "structure": {"cell": {"a": 11.499, "b": 4.674, "c": 15.745, "beta": 110.76}, "sites": [["Sr", "4i", 0.0384, 0, 0.3901], ["Sr", "4i", 0.104, 0, 0.9212], ["Sr", "4i", 0.2622, 0, 0.2352], ["Zn", "4i", 0.3597, 0, 0.4594], ["Zn", "4i", 0.4074, 0, 0.9204], ["Zn", "4i", 0.4327, 0, 0.7621], ["Al", "4i", 0.2519, 0, 0.6005]], "relaxed_in": "r²SCAN", "starting_structure": "a calculated one from the Alexandria database"}, "values": {"mean_charges_e": {"Sr": 1.25, "Zn": -1.18, "Al": -0.22}, "charges_of_unlike_sites_e": {"Sr1": 1.28, "Sr2": 1.23, "Sr3": 1.25, "Zn1": -0.99, "Zn2": -1.21, "Zn3": -1.35}, "mean_basin_volumes_Å3": {"Sr": 23.2, "Zn": 34.4, "Al": 25.2}}, "ground_state": {"method": "r²SCAN", "program": "our DFT code", "energy_above_hull_meV_per_atom": 13, "magnetic_order": "ferromagnetic", "kind_of_order_is_decided_in_this_method": false}, "notes_on_the_results": {"notes": ["The remaining notes are on the crystal's structure and ground state.", "The magnetic order is undecided, since no order with opposed spins was tried. DFT often gives a metal weak moments that the real one lacks, so this one's may not be real."]}, "run_times": {"this_property": ["Our DFT code, r²SCAN single point with Bader charges (14 atoms, 288 k-points, spin-polarised): 88 s on 16 vCPUs (AMD EPYC)."]}}